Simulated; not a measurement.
{"formula": "CuAlO(AsO4)", "space_group": "P2_1/c", "property": "refractive index and optical absorption", "method": {"name": "r²SCAN by independent particles, moved to HSE06's gap, without excitons, local fields, phonons or spin–orbit coupling", "program": "dft", "known_error": "We have no test on magnets, and in our tests on 54 other crystals with direct gaps over 1.2 eV, it missed the refractive index measured below the gap by 3% on average."}, "notes": ["The onsets share the error of HSE06's gap. In our tests on nine magnetic oxides of copper, HSE06's gap was always wider than the measured one, by 1.4 eV on average.", "Coordinates of k are in the reciprocal axes of the conventional cell.", "The remaining notes are on the crystal's structure and ground state.", "r²SCAN can choose the wrong magnetic order, or give one to a crystal that really has none."], "caution": "Some of these results are doubtful; see the notes after them.", "values": {"refractive_index_at_long_wavelengths": 1.68, "electronic_permittivity": 2.82, "refractive_index_at_589_nm": 1.7, "refractive_index_at_589_nm_by_polarisation": {"at 38° from c": 1.64, "at 49° from a": 1.72, "along b": 1.75}, "birefringence_at_long_wavelengths": 0.088, "birefringence_at_589_nm": 0.102, "abbe_number": 41, "onset_of_direct_absorption_at_1_per_μm_eV": 4.5, "onset_above_band_gap_eV": 0.07, "onset_of_direct_absorption_at_10_per_μm_eV": 4.59, "direct_absorption_at_589_nm_per_μm": 0, "efficiency_of_an_ideal_solar_cell_0.5_μm_thick_by_direct_absorption_percent": 0.0}, "measured": ["Measured: refractive index 1.718 (at 589 nm, middle principal value).", "Measured: refractive index 1.722 (at 589 nm, greatest principal value).", "Measured: refractive index 1.672 (at 589 nm, least principal value)."], "structure": {"cell": {"a": 7.331, "b": 10.206, "c": 5.642, "beta": 100.26}, "sites": [["Cu", "4e", 0.0395, 0.1403, 0.0898], ["Al", "4e", 0.3535, 0.178, 0.5632], ["As", "4e", 0.2267, 0.6099, 0.9222], ["O", "4e", 0.0678, 0.6941, 0.0416], ["O", "4e", 0.1279, 0.5406, 0.6533], ["O", "4e", 0.2632, 0.2224, 0.2661], ["O", "4e", 0.3045, 0.0125, 0.6131], ["O", "4e", 0.405, 0.7032, 0.8757]], "relaxed_in": "r²SCAN", "starting_structure": "a measured one from the Crystallography Open Database"}, "ground_state": {"method": "r²SCAN", "program": "dft", "energy_above_hull_meV_per_atom": 0, "magnetic_order": "antiferromagnetic"}, "notes_on_the_results": {"notes": ["Every transition is moved up by 2.57 eV, which makes the least direct gap 4.45 eV, as in HSE06. The band gap in HSE06 is 4.43 eV, and without phonons nothing is absorbed between the two.", "The transition across r²SCAN's least direct gap, at the zone-boundary point k = (0.5, 0.5, 0), is forbidden or nearly so: its Kane energy 2|p|²/m is under 0.01 eV. No transition at that point up to 3.0 eV higher has a mean Kane energy of 1 eV.", "The polarisations' onsets lie close together: their spread, from where one reaches 1 per μm to where all do, is 0.06 eV.", "Up to 11 eV, the mean ε₂, smoothed, has peaks of 1.5 at 4.7 eV, 1.5 at 7.0 eV and 1.4 at 8.6 eV.", "The shift exceeds the gap that it corrects, so the strength of the absorption near the edge is uncertain. Where that absorption is strong, the index is uncertain too, even at long wavelengths. In a magnet one shift for all transitions is crude, and those within an ion's own shell, which colour many such crystals, are missing. Local fields, which are strong in a molecule or a molecular ion, would lower the index most along its bonds, and can halve the birefringence.", "The remaining notes are on the crystal's structure and ground state.", "Without a U, the gap in r²SCAN of a compound with moments on an open d shell can be several times too narrow."]}, "run_times": {"this_property": ["HSE06 single point with band energies (32 atoms, 20 k-points, bands at 1 k-point, spin-polarised): 1.8 min on 16 vCPUs (AMD EPYC).", "r²SCAN single point with independent-particle optics, 2 runs (32 atoms, 108 k-points, spin-polarised): 2.1 min (1 k-point for the optics, 45 empty bands) and 24 min (92 empty bands) on 16 vCPUs (AMD EPYC).", "Together these used 7.4 vCPU-hours."]}}